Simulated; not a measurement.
{"formula": "Sc2Pd2Si", "space_group": "C2/c", "property": "relaxed structure and formation energy", "method": {"name": "r²SCAN", "program": "dft", "known_error": "On alloys and other crystals with few anions or none in our tests, it missed measured formation enthalpies by 0.05 eV per atom and volumes by 1.5% on average. Its competing phases and elements may have used any of our builds. Put on one zero, their energies agreed within 0.13 meV per atom in nine of ten, but about one magnetic run in fifty ended in another state."}, "notes": ["A learned potential took the relaxation's first steps, and DFT finished it. No distortion of lower symmetry was looked for, except any that an order of spins or orbitals brings, so the crystal may be unstable against one.", "The hull is built from a list of measured and predicted phases of these elements, in the same method. Most of those were relaxed by a learned potential and then loosely by DFT, which in a few left the potential's cell as it was.", "In our tests the cohesive energies of 22 transition metals missed by 0.4 eV per atom on average, and a compound carries its elements' errors in proportion.", "The states at the Fermi level are averaged over about 0.1 eV.", "The formation energy is relative to hcp Sc (ferromagnetic in r²SCAN, unlike the real metal; the moments lower that metal by about 40 meV per Sc atom), fcc Pd (ferromagnetic in r²SCAN, unlike the real metal; the moments lower that metal by about 10 meV per Pd atom) and diamond Si.", "Our list of phases has no other structure of this formula, so none was compared."], "values": {"formation_energy_eV_per_atom": -0.918, "energy_above_hull_meV_per_atom": 51, "cohesive_energy_eV_per_atom": 5.1, "band_gap_eV": 0.0, "states_at_fermi_level_per_eV_per_atom": 0.46, "unenhanced_sommerfeld_coefficient_mJ_per_K2_per_mol_of_atoms": 1.09, "density_g_per_cm3": 6.35, "volume_Å3_per_atom": 17.29, "magnetic_order": "none", "dimensions_of_bonding": 3, "is_polar": false, "nearest_neighbours_Å": {"Pd–Si": 2.5, "Sc–Pd": 2.75}, "neighbours": {"Sc": "6 Pd at 2.75 to 3.24 Å, 3 Si (1 at 2.87, 1 at 2.89 and 1 at 3.03 Å) and 7 Sc at 3.27 to 3.67 Å", "Pd": "2 Si at 2.50 and 2.57 Å, 3 Pd (1 at 2.72, 1 at 2.77 and 1 at 3.05 Å) and 6 Sc at 2.75 to 3.24 Å", "Si": "4 Pd (2 at 2.50 and 2 at 2.57 Å) and 6 Sc (2 at 2.87, 2 at 2.89 and 2 at 3.03 Å)"}, "lowest_mixture_of_other_formulas": [{"formula": "ScPdSi", "space_group": "Pmmn", "share_of_atoms": 0.6, "formation_energy_eV_per_atom": -1.01, "structure_is_by_analogy": true}, {"formula": "ScPd", "space_group": "Pm-3m", "share_of_atoms": 0.4, "formation_energy_eV_per_atom": -0.908, "structure_is_from": "the Materials Project"}], "energy_above_that_mixture_meV_per_atom": 51}, "structure": {"cell": {"a": 9.169, "b": 5.767, "c": 6.924, "beta": 109.16}, "sites": [["Sc", "8f", 0.1609, 0.1066, 0.1557], ["Pd", "8f", 0.1149, 0.3749, 0.4667], ["Si", "4e", 0, 0.7181, 0.25]], "relaxed_in": "r²SCAN", "before_relaxation": {"source": "a calculated one from the Alexandria database", "space_group": "C2/c", "cell": {"a": 9.259, "b": 5.762, "c": 6.948, "beta": 108.92}, "sites": [["Sc", "8f", 0.1602, 0.1076, 0.154], ["Pd", "8f", 0.1162, 0.376, 0.468], ["Si", "4e", 0, 0.7207, 0.25]]}}, "notes_on_the_results": {"notes": ["No lower state came from starting with parallel or opposed spins."]}, "run_times": {"relaxation_and_ground_state": ["The learned potential PET-MAD, first guess at the structure, which DFT may not use (10 atoms): 14 s on 4 vCPUs (AMD EPYC).", "r²SCAN single point, 2 runs (10 atoms): 14 s (48 k-points, spin-polarised) and 14 s (192 k-points, light settings) on 4 vCPUs.", "r²SCAN single point, 9 runs: from 8 s (10 atoms, 192 k-points, spin-polarised, light settings) to 17 s (20 atoms, 96 k-points, spin-polarised, light settings) on 16 vCPUs (AMD EPYC), summing to 1.8 min.", "r²SCAN relaxation (10 atoms, 240 k-points, 6 steps): 14 s on 16 vCPUs (AMD EPYC).", "r²SCAN single point with band energies (10 atoms, 288 k-points, bands at 375 k-points): 16 s on 16 vCPUs (AMD EPYC).", "Together these used 39 vCPU-minutes."]}}